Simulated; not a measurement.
{"material": "amorphous Si₅₀Ge₂₂Ti₂₂Ba₆ oxide", "family": "optical oxide films and glasses", "design": {"base": "Si", "second": "Ge", "second_percent": 22, "third": "Ba", "third_percent": 6, "fourth": "Ti", "fourth_percent": 22}, "nominal_atomic_percent": {"Ba": 2.04, "Ge": 7.48, "O": 65.99, "Si": 17.01, "Ti": 7.48}, "method": "The learned potential PET-MAD-S 1.6 cooled 6 melts of about 100 atoms (starting temperature 3800 to 4400 K) at 83 to 98 K/ps, with its pressure corrected to DFT's, to 45% of their starting temperature, and then to 300 K in a few ps. r²SCAN+rVV10 then relaxed each glass's atoms and volume at 0 K. Springs kept the hot anions from pairing. So fast a quench leaves more disorder than a real glass has, and the composition may really crystallise or unmix. VASP then calculated the cells in r²SCAN+rVV10 at one k-point, without spin. A learned potential proposes how the ions follow a strain or a field, and directions in which it slides are pinned. That can leave one cell's modulus a fifth too high. The moduli are Voigt's averages, an upper bound. Neighbours are counted within 1.32 times the cation's usual distance to its three nearest anions, and their means are over the cations. The mean bond length averages each kind of bond's median. The formation energy is from the elements' crystals and molecules, with no correction. The electrons' responses are plain r²SCAN's. The spectrum is of independent electrons on a finer mesh, with the empty bands raised by HSE06's shift. Tauc's line is fitted where α is 30,000 to 200,000 per cm, and no gap is given where it ends well below the cells' lowest transitions. The index is at 633 nm, from ε∞ in a finite field, with that spectrum's dispersion.", "check_against_measurements": {"summary": "Against measurements on dense films and bulk glasses of oxides and oxynitrides, this method's mean error, and its root-mean-square error in a change, were: density 1% low and 5% (45 cases); Young's modulus 18% low and 21% (29 cases); index 1% high and 3% (34 cases); dielectric constant κ 3% low and 37% (76 cases); Tauc gap 13% low and 23% (31 cases, and 1 with no value). Over amorphous materials of all sorts, they were 1% high and 2% for 50 bond lengths, and 1% high and 13% for 53 coordination numbers. No formation energy or thermal conductivity was compared.", "properties": {"density": {"bar": "met", "least_change_taken_as_resolved": "12%"}, "Young's modulus": {"bar": "missed, with an error in a change of 21% (23% among films), against a bar of 11% and 64% for predicting no change", "least_change_taken_as_resolved": "26%"}, "refractive index": {"bar": "missed, with an error in a change of 4.1% among films, against a bar of 3.5% and 19% for predicting no change", "least_change_taken_as_resolved": "7%"}, "dielectric constant κ": {"bar": "missed, with an error in a change of 37% (45% among films), against a bar of 15% and 90% for predicting no change", "least_change_taken_as_resolved": "57%"}, "Tauc gap": {"bar": "missed, with an error in a change of 23%, against a bar of 9% and 39% for predicting no change", "least_change_taken_as_resolved": "26%"}, "mean bond length": {"bar": "missed, with an error in a change of 2.7% among films, against a bar of 2% and 22% for predicting no change", "least_change_taken_as_resolved": "4%"}, "mean coordination number": {"bar": "missed, with an error in a change of 13% (15% among films), against a bar of 10% and 69% for predicting no change", "least_change_taken_as_resolved": "17%"}}}, "density_g_per_cm3": {"mean": 3.025, "standard_error": 0.054, "cells": 6}, "youngs_modulus_gpa": {"mean": 56.657, "standard_error": 4.444, "cells": 5}, "refractive_index": {"mean": 1.676, "standard_error": 0.013, "cells": 4}, "static_dielectric_constant": {"mean": 7.091, "standard_error": 0.387, "cells": 4}, "tauc_gap_ev": {"mean": 4.875, "standard_error": 0.124, "cells": 4}, "mean_coordination": {"mean": 4.412, "standard_error": 0.023, "cells": 6}, "mean_bond_length_angstrom": {"mean": 1.836, "standard_error": 0.005, "cells": 6}, "formation_energy_ev_per_atom": {"mean": -2.771, "standard_error": 0.01, "cells": 6}, "neighbours": {"Ba": {"O": {"number": 8.0, "median_distance_angstrom": 2.878}}, "Ge": {"O": {"number": 4.111, "median_distance_angstrom": 1.751}}, "O": {"Ba": {"number": 0.242, "median_distance_angstrom": 2.878}, "Ge": {"number": 0.467, "median_distance_angstrom": 1.751}, "Si": {"number": 1.035, "median_distance_angstrom": 1.624}, "Ti": {"number": 0.528, "median_distance_angstrom": 1.848}}, "Si": {"O": {"number": 4.02, "median_distance_angstrom": 1.624}}, "Ti": {"O": {"number": 4.644, "median_distance_angstrom": 1.848}}}, "spectrum": {"note": "Near and below the gap it includes the defect states that so fast a quench leaves.", "photon_energy_ev": [3.9, 4.4, 4.9, 5.4, 5.9, 6.4, 6.9, 7.4, 7.9], "epsilon_2": [0.001, 0.018, 0.05, 0.327, 1.089, 1.553, 1.575, 1.635, 1.851]}, "notes_on_the_results": {"remarks": ["Cell 3 gave no elastic constants. They came out unstable, which this method's noise can cause.", "HSE06's highest filled and lowest empty levels at Γ, which may be a defect's, lie 3.83, 4.39, 4.25, 5.17 eV apart in the cells. It puts the six levels on each side of the gap 1.29 eV further apart, on average, than r²SCAN does.", "Tauc's line is fitted to the cells' mean r²SCAN spectrum of independent electrons, raised by that much, where α is 30,000 to 200,000 cm⁻¹. α first reaches 10,000 cm⁻¹ at 5.00 eV and 100,000 cm⁻¹ at 5.70 eV.", "The cells' own indices are 1.711, 1.679, 1.647, 1.666, and those cells' mean density is 3.064 g/cm³."]}, "run_times": ["melt and quench on the learned potential PET-MAD-S 1.6 (with VASP's single points, to correct its pressure), 6 runs (100 atoms): 7,381 to 8,745 s each on 4 vCPUs (AMD EPYC).", "r²SCAN+rVV10 relaxation in VASP, 6 runs (100 atoms): 1,038 to 4,173 s each on 16 vCPUs (AMD EPYC, Intel Xeon).", "r²SCAN response to a field in VASP, 4 runs (100 atoms): 1,150 to 3,427 s each on 16 vCPUs (AMD EPYC, Intel Xeon).", "r²SCAN+rVV10 force constants in VASP, 4 runs (100 atoms): 980 to 1,904 s each on 16 vCPUs (AMD EPYC, Intel Xeon).", "r²SCAN+rVV10 elastic constants in VASP, 5 runs (100 atoms): 1,696 to 2,998 s each on 16 vCPUs (AMD EPYC, Intel Xeon).", "HSE06 levels in VASP, 4 runs (100 atoms): 213 to 247 s each on 16 vCPUs (AMD EPYC, Intel Xeon).", "r²SCAN optical spectrum in VASP, 4 runs (100 atoms): 583 to 1,034 s each on 16 vCPUs (AMD EPYC, Intel Xeon).", "r²SCAN response to a field in VASP (again, by damped steps, as the Born charges had missed their sum rule), 3 runs (100 atoms): 2,208 to 2,830 s each on 16 vCPUs (AMD EPYC, Intel Xeon).", "r²SCAN+rVV10 elastic constants in VASP, with no result: 2,556 s on 16 vCPUs (Intel Xeon)."]}